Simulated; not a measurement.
{"capacitor": "A film of polar (Pca2₁) Hf₀.₅Zr₀.₅O₂ (111), 6 cation planes thick, at the polar bulk's lattice, between Ru(0001) electrodes, with 1/2 O removed and 1/2 N added for each outermost cation at the top face", "model": "It's a periodic stack at 0 K, which starts as one domain with abrupt, coherent interfaces, though the search may move their outermost anions. One slab of the electrode joins the film's top to the next image's bottom, which shorts the capacitor. The cell's area is 45.3 Å², each plane has 4 of the film's cations, and the electrodes are strained onto it. The alloy is one ordered arrangement, with the same composition in every layer, so its gap can differ from a random alloy's. Unless a change is named, the film starts stoichiometric, with each face ending in a whole plane of O, one for each outermost cation. Its polar axis is at about 55° to its normal. Polarisation is counted from the cubic fluorite's, with every O kept between its two planes of cations.", "method": "Plane-wave PAW DFT in VASP 6.6.1 at 520 eV, with 4 irreducible k-points, Gaussian smearing of 0.15 eV and no spin. For each face the learned potential PET-MAD proposed structures, from a basin-hopping search of the registry and the outermost atoms' places, at one orientation of the electrode. Where it found several low ones, they were ranked by three DFT steps each, in a film of 4 cation planes whose middle was held as in the bulk. The whole stack's atoms and its third cell vector were then relaxed in r²SCAN+rVV10, with PET-MAD proposing the steps. Every other method is a single point on that structure. A barrier is the distance from the Fermi level to the film's band edge, extrapolated to its outermost cations along the straight line of the electrostatic potential at its middle's atoms, whose slope is the field. In a polar (001) fluorite that line is fitted with a tail from each face, which falls to 31% a plane, so its field is the one that the middle would have without the faces' distortions. r²SCAN+rVV10's edges are those of a crystal that repeats the film's middle, on a Γ-centred mesh and without spin–orbit coupling. Each other method's edges are those, moved by its difference from r²SCAN+rVV10 in the bulk. r²SCAN+rVV10, PBEsol, LDA and RPBE, whose gaps are too small, are each self-consistent in the whole stack, as is TASK, whose gap is wider. The values with HSE06's edges keep r²SCAN+rVV10's potential and Fermi level in the stack. The polarisation is the Berry phase of the crystal that repeats the middle, and the displacement field adds the electrons' response to the film's field, by PBEsol's optical permittivity. A layer's offset is null where it lacks a fifth or more of the bulk's anions. A contact is a pair within 1.2 times the sum of its covalent radii, and isn't a bond where anions lie between two metals.", "known_errors": "These ideal interfaces miss our marks against measured ones, which are rough, oxidised and full of defects. Our 52 barriers with HSE06's edges are a mean of 0.6 eV (28%) off, counting three that we couldn't calculate as wholly wrong, and their changes between electrodes 0.47 eV (94%), with 71% of signs right. In GaN the Fermi level always came out too near the valence band, by up to 1.2 eV. In our own tests, HSE06 in the whole stack differed from its edges alone by a mean of 0.15 eV, and by up to 0.7 (25%). An electrode twice as thick moved two stacks' barriers by up to 0.07 eV (3%), and Quantum ESPRESSO matched VASP's PBEsol barriers to a mean of 0.01 eV (under 1%). The barriers' changes on switching also miss our mark. Eight are a mean of 0.7 eV (130%) from measured ones, which is worse than guessing no change. SrRuO₃'s screening length on BaTiO₃ is 2.1 and 3.4 times two measured ones. An electrode twice as thick moved two stacks' changes by 0.05 eV (14 and 10%). The four built-in voltages that we checked against measurements were a mean of 1.3 V (about 190%) off, and two had the wrong sign. These energies have no measured values to be checked against. Faces of nearly the same energy can have very different barriers, and the search can miss a lower one. Between HfO₂, Hf₀.₅Zr₀.₅O₂ and ZrO₂ on one electrode, beyond the usual shift between those films, 30% of the barriers differed by over 0.25 eV (14% of their mean), and the worst by 2.5 eV, which can reverse the change on switching. So such a difference may come from the face that was found, and not from the film or electrode.", "numerical_checks": {"polarised_upwards": "The relaxation took 5 DFT points, and left a largest force of 0.017 eV/Å. A single point with spin ended with no moment over 0.05 µB. A finer k-mesh moves PBEsol's barriers by up to 0.005 eV (0.1% of its gap), and the voltage across the film from -0.115 to -0.111 V (by 3%).", "polarised_downwards": "The relaxation took 6 DFT points, and left a largest force of 0.016 eV/Å. A single point with spin ended with no moment over 0.05 µB. A finer k-mesh moves PBEsol's barriers by up to 0.007 eV (0.2% of its gap), and the voltage across the film from -0.318 to -0.307 V (by 4%)."}, "the_film's_bulk": {"lattice": "stress-free", "atoms_in_its_cell": 12, "that_cell's_r²SCAN+rVV10_edges_A": [5.245, 5.035, 5.057], "angles_deg": [90.0, 90.0, 90.0], "gaps_eV": {"r²SCAN+rVV10": 4.59, "PBEsol": 4.03, "LDA": 3.97, "RPBE": 4.14, "TASK": 5.33, "HSE06": 5.75}, "the_polar_phase's_r²SCAN+rVV10_polarisation_across_the_film_uC_per_cm2": 31.9, "its_PBEsol_optical_permittivity": 5.31}, "the_electrodes": {"crystal": "hcp Ru", "face": "Ru(0001)", "r²SCAN+rVV10_bulk_a_b_c_A": [2.699, 2.699, 4.255], "principal_strains_to_fit_the_film_percent": [2.6, -0.1], "atomic_planes": 6, "atoms_in_its_first_plane": {"Ru": 7}}, "on_switching": {"about": "Each polarity has its own lowest interfaces, so these include any change in their bonding or registry, which a real electrode may not follow. The effective screening length is ε₀ times the barrier's change over the displacement field's, and is negative where that bonding outweighs the imperfect screening.", "the_bottom_electrode": {"electron_barrier_with_the_polarisation_pointing_away_less_towards_it_eV": {"r²SCAN+rVV10": -0.26, "PBEsol": -0.24, "LDA": -0.23, "RPBE": -0.24, "TASK": -0.28, "the_methods_agree_in_sign": "yes", "PBEsol_on_a_finer_k-mesh": -0.23}, "r²SCAN+rVV10_effective_screening_length_A": -0.035}, "the_top_electrode": {"electron_barrier_with_the_polarisation_pointing_away_less_towards_it_eV": {"r²SCAN+rVV10": 0.04, "PBEsol": 0.04, "LDA": 0.04, "RPBE": 0.03, "TASK": 0.06, "the_methods_agree_in_sign": "too close to tell", "PBEsol_on_a_finer_k-mesh": 0.04}, "r²SCAN+rVV10_effective_screening_length_A": 0.006}, "built-in_voltage_as_the_top's_electron_barrier_less_the_bottom's_interpolated_to_no_displacement_field_V": {"r²SCAN+rVV10": -0.26, "PBEsol": -0.21, "LDA": -0.21, "RPBE": -0.22, "TASK": -0.29, "the_methods_agree_in_sign": "yes"}, "mean_of_the_two_electron_barriers_upwards_less_downwards_eV": {"r²SCAN+rVV10": -0.15, "PBEsol": -0.14, "LDA": -0.14, "RPBE": -0.13, "TASK": -0.17, "the_methods_agree_in_sign": "yes"}, "energy_polarised_upwards_less_downwards_J_per_m2": {"r²SCAN+rVV10": -0.25, "PBEsol": -0.26, "LDA": -0.27, "RPBE": -0.24, "the_methods_agree_in_sign": "yes", "PBEsol_on_a_finer_k-mesh": -0.26}, "r²SCAN+rVV10_voltage_on_the_top_electrode_that_would_make_both_equally_stable_to_first_order_V": 0.38}, "what_the_change_does": {"about": "These are against the same capacitor with no change. The changed face was searched afresh, so they include any change in its reconstruction or registry, which can outweigh a small change's own effect. The O goes to O₂ and the N comes from N₂ at 0 K, with no zero-point energy or correction of the molecule's binding.", "without_the_change": "It stays polar, with 109% of the bulk's polarisation across its middle.", "polarised_upwards": {"outcome": "It stays polar, with 94% of the bulk's polarisation across its middle.", "shift_of_the_top's_electron_barrier_eV": {"r²SCAN+rVV10": -0.4, "PBEsol": -0.35, "LDA": -0.34, "RPBE": -0.35, "TASK": -0.46, "the_methods_agree_in_sign": "yes"}, "energy_of_the_change_eV_for_each_atom_replaced": {"r²SCAN+rVV10": 2.02, "PBEsol": 1.74, "LDA": 1.8, "RPBE": 2.0, "the_methods_agree_in_sign": "yes", "PBEsol_on_a_finer_k-mesh": 1.72}}, "polarised_downwards": {"outcome": "It stays polar, with 112% of the bulk's polarisation across its middle.", "shift_of_the_top's_electron_barrier_eV": {"r²SCAN+rVV10": -0.15, "PBEsol": -0.12, "LDA": -0.11, "RPBE": -0.14, "TASK": -0.18, "the_methods_agree_in_sign": "yes"}, "energy_of_the_change_eV_for_each_atom_replaced": {"r²SCAN+rVV10": 2.38, "PBEsol": 2.11, "LDA": 2.19, "RPBE": 2.34, "the_methods_agree_in_sign": "yes", "PBEsol_on_a_finer_k-mesh": 2.09}}}, "polarised_upwards": {"outcome": "It stays polar, with 94% of the bulk's polarisation across its middle.", "between_the_outermost_cation_planes_A": 14.78, "barriers_at_the_bottom_and_top_eV": {"HSE06's edges on r²SCAN+rVV10's line-up": {"for_electrons": [2.2, 2.04], "for_holes": [3.54, 3.7]}, "r²SCAN+rVV10": {"for_electrons": [1.78, 1.62], "for_holes": [2.81, 2.97]}, "PBEsol": {"for_electrons": [1.51, 1.4], "for_holes": [2.51, 2.62]}, "LDA": {"for_electrons": [1.47, 1.35], "for_holes": [2.5, 2.62]}, "RPBE": {"for_electrons": [1.59, 1.46], "for_holes": [2.54, 2.68]}, "TASK": {"for_electrons": [2.14, 1.94], "for_holes": [3.18, 3.38]}, "PBEsol_on_a_finer_k-mesh": {"for_electrons": [1.51, 1.4], "for_holes": [2.5, 2.62]}}, "upward_field_in_the_film_MV_per_cm": {"r²SCAN+rVV10": -1.1, "PBEsol": -0.8, "LDA": -0.8, "RPBE": -0.9, "TASK": -1.3}, "r²SCAN+rVV10_in_the_middle": {"upward_polarisation_of_its_structure_at_no_field_uC_per_cm2": 30.2, "upward_displacement_field_uC_per_cm2": 29.7, "strain_across_the_film_percent": 0.1}, "r²SCAN+rVV10_cation_planes_from_the_bottom": {"height_A": [0.0, 2.97, 5.92, 8.87, 11.82, 14.78], "cations'_offset_above_their_layer's_anions_A": [0.14, 0.17, 0.16, 0.16, 0.16, null], "that_offset_in_the_bulk_A": [0.17, 0.17, 0.17, 0.17, 0.17, 0.17], "states_at_the_Fermi_level_per_eV_and_cation": [0.084, 0.0049, 0.00026, 0.00027, 0.006, 0.095], "cations'_mean_Bader_charge_e": [2.57, 2.67, 2.67, 2.67, 2.67, 2.45]}, "r²SCAN+rVV10_interfaces": {"bottom": {"outermost_cations_to_the_electrode's_first_plane_A": 2.87, "that_plane's_buckling_A": 0.14, "outermost_non-metals'_heights_beyond_those_cations_A": {"O": [0.7, 0.78, 0.8, 0.96]}, "contacts_from_the_film_to_the_electrode": [{"pair": "O–Ru", "per_nm2": 11.0, "shortest_and_mean_A": [1.98, 2.19]}, {"pair": "Zr–Ru", "per_nm2": 17.7, "shortest_and_mean_A": [2.95, 3.43]}, {"pair": "Hf–Ru", "per_nm2": 15.5, "shortest_and_mean_A": [2.99, 3.42]}], "Bader_charge_of_the_electrode's_nearer_half_e_per_nm2": 1.2, "outermost_non-metals'_mean_Bader_charges_e": {"O": -1.24}, "search": "Of 192 structures relaxed on PET-MAD, no other was distinct and low enough to try in DFT."}, "top": {"outermost_cations_to_the_electrode's_first_plane_A": 2.59, "that_plane's_buckling_A": 0.13, "outermost_non-metals'_heights_beyond_those_cations_A": {"N": [1.19, 1.26], "O": [0.01, 0.47]}, "contacts_from_the_film_to_the_electrode": [{"pair": "N–Ru", "per_nm2": 13.3, "shortest_and_mean_A": [2.04, 2.08]}, {"pair": "O–Ru", "per_nm2": 2.2, "shortest_and_mean_A": [2.15, 2.15]}, {"pair": "Zr–Ru", "per_nm2": 19.9, "shortest_and_mean_A": [2.67, 3.32]}, {"pair": "Hf–Ru", "per_nm2": 17.7, "shortest_and_mean_A": [2.79, 3.23]}], "Bader_charge_of_the_electrode's_nearer_half_e_per_nm2": 0.55, "outermost_non-metals'_mean_Bader_charges_e": {"N": -1.34, "O": -1.29}, "search": "PET-MAD relaxed 192 structures, and DFT tried 4. In J/m² over the chosen one they had 0.00, 0.17, 0.16, 0.31 in r²SCAN+rVV10, roughly, and 0.00, 0.17, 0.21, 0.28 on PET-MAD."}}, "r²SCAN+rVV10_structure": {"formula": "O46Hf12Zr12N2Ru42", "cell_A": [[-3.486, 6.227, 0.0], [-7.27, 0.0, 0.0], [-1.885, -0.392, 30.708]], "only_these_atoms_are_printed": "those from 0.7 Å inside the outermost cations' planes to 3.7 Å outside", "atoms_x_y_z_A": "Ru -5.80 2.92 -2.94; Ru -7.84 4.68 -2.93; Ru -3.78 1.12 -2.91; Ru -6.32 0.35 -2.89; Ru -1.17 1.98 -2.86; Ru -3.26 3.81 -2.81; Ru -5.31 5.57 -2.79; O -7.81 4.45 -0.96; O -1.09 1.63 -0.80; O -5.65 1.09 -0.78; O -3.29 4.19 -0.70; O -5.46 5.35 -0.41; Hf -3.53 6.20 -0.10; Zr -5.19 3.20 -0.07; Zr -3.85 0.00 -0.05; Hf -8.95 3.24 0.21; O -3.52 2.02 0.55; O -5.03 5.49 14.11; Hf -6.70 4.30 14.63; Zr -3.27 4.33 14.78; O -8.61 3.55 14.79; Zr -1.00 1.30 14.83; Hf -4.86 1.39 14.87; O -6.58 0.08 15.25; N -5.11 3.48 15.97; N -2.97 1.56 16.03; Ru -3.55 3.12 17.32; Ru -6.18 2.31 17.35; Ru -8.19 4.06 17.35; Ru -10.19 5.91 17.36; Ru -4.07 0.44 17.37; Ru -5.55 4.92 17.39; Ru -1.52 1.38 17.45"}}, "polarised_downwards": {"outcome": "It stays polar, with 112% of the bulk's polarisation across its middle.", "between_the_outermost_cation_planes_A": 14.72, "barriers_at_the_bottom_and_top_eV": {"HSE06's edges on r²SCAN+rVV10's line-up": {"for_electrons": [2.47, 2.09], "for_holes": [3.28, 3.66]}, "r²SCAN+rVV10": {"for_electrons": [2.04, 1.66], "for_holes": [2.54, 2.92]}, "PBEsol": {"for_electrons": [1.76, 1.44], "for_holes": [2.26, 2.58]}, "LDA": {"for_electrons": [1.7, 1.39], "for_holes": [2.27, 2.58]}, "RPBE": {"for_electrons": [1.83, 1.49], "for_holes": [2.31, 2.64]}, "TASK": {"for_electrons": [2.42, 2.0], "for_holes": [2.9, 3.32]}, "PBEsol_on_a_finer_k-mesh": {"for_electrons": [1.75, 1.44], "for_holes": [2.27, 2.57]}}, "upward_field_in_the_film_MV_per_cm": {"r²SCAN+rVV10": -2.6, "PBEsol": -2.2, "LDA": -2.1, "RPBE": -2.3, "TASK": -2.8}, "r²SCAN+rVV10_in_the_middle": {"upward_polarisation_of_its_structure_at_no_field_uC_per_cm2": -35.7, "upward_displacement_field_uC_per_cm2": -36.9, "strain_across_the_film_percent": -0.1}, "r²SCAN+rVV10_cation_planes_from_the_bottom": {"height_A": [0.0, 2.93, 5.88, 8.82, 11.78, 14.72], "cations'_offset_above_their_layer's_anions_A": [-0.24, -0.19, -0.19, -0.19, -0.18, null], "that_offset_in_the_bulk_A": [-0.17, -0.17, -0.17, -0.17, -0.17, -0.17], "states_at_the_Fermi_level_per_eV_and_cation": [0.12, 0.006, 0.00035, 0.00024, 0.0043, 0.082], "nearest_phase_of_each_layer": ["polar downwards, but distorted", "polar downwards", "polar downwards", "polar downwards", "polar downwards", null], "cations'_mean_Bader_charge_e": [2.51, 2.67, 2.67, 2.67, 2.67, 2.54]}, "r²SCAN+rVV10_interfaces": {"bottom": {"outermost_cations_to_the_electrode's_first_plane_A": 2.79, "that_plane's_buckling_A": 0.16, "outermost_non-metals'_heights_beyond_those_cations_A": {"O": [-0.34, 0.64, 0.73, 0.78]}, "contacts_from_the_film_to_the_electrode": [{"pair": "O–Ru", "per_nm2": 6.6, "shortest_and_mean_A": [2.04, 2.09]}, {"pair": "Zr–Ru", "per_nm2": 17.7, "shortest_and_mean_A": [2.95, 3.4]}, {"pair": "Hf–Ru", "per_nm2": 13.3, "shortest_and_mean_A": [2.96, 3.28]}], "Bader_charge_of_the_electrode's_nearer_half_e_per_nm2": -0.83, "outermost_non-metals'_mean_Bader_charges_e": {"O": -1.27}, "search": "PET-MAD relaxed 192 structures, and DFT tried 4. In J/m² over the chosen one they had 0.00, 0.05, 0.06, 0.30 in r²SCAN+rVV10, roughly, and 0.00, 0.02, 0.09, 0.31 on PET-MAD."}, "top": {"outermost_cations_to_the_electrode's_first_plane_A": 2.75, "that_plane's_buckling_A": 0.2, "outermost_non-metals'_heights_beyond_those_cations_A": {"N": [1.32, 1.46], "O": [0.58, 0.77]}, "contacts_from_the_film_to_the_electrode": [{"pair": "N–Ru", "per_nm2": 13.3, "shortest_and_mean_A": [2.03, 2.08]}, {"pair": "O–Ru", "per_nm2": 6.6, "shortest_and_mean_A": [2.17, 2.31]}, {"pair": "Hf–Ru", "per_nm2": 15.5, "shortest_and_mean_A": [2.79, 3.28]}, {"pair": "Zr–Ru", "per_nm2": 15.5, "shortest_and_mean_A": [2.94, 3.34]}], "Bader_charge_of_the_electrode's_nearer_half_e_per_nm2": 2.18, "outermost_non-metals'_mean_Bader_charges_e": {"N": -1.3, "O": -1.28}, "search": "PET-MAD relaxed 192 structures, and DFT tried 4. In J/m² over the chosen one they had 0.00, 0.08, 0.24, 0.23 in r²SCAN+rVV10, roughly, and 0.00, 0.13, 0.24, 0.30 on PET-MAD."}}, "r²SCAN+rVV10_structure": {"formula": "O46Hf12Zr12N2Ru42", "cell_A": [[-3.486, 6.227, 0.0], [-7.27, 0.0, 0.0], [2.536, -1.278, 30.73]], "only_these_atoms_are_printed": "those from 0.7 Å inside the outermost cations' planes to 3.7 Å outside", "atoms_x_y_z_A": "Ru -8.15 2.19 -2.86; Ru -6.06 0.42 -2.83; Ru -5.48 3.03 -2.81; Ru -2.86 3.93 -2.80; Ru -3.41 1.33 -2.78; Ru -7.59 4.87 -2.76; Ru -4.80 5.85 -2.69; O -5.66 2.88 -0.78; O -7.74 4.54 -0.73; O -4.17 6.14 -0.64; Hf -5.81 4.89 -0.08; Zr -9.64 4.96 -0.06; Zr -7.47 2.00 0.01; Hf -3.97 1.99 0.14; O -2.08 2.73 0.34; O -5.68 0.76 0.56; O -7.33 4.26 14.20; Hf -1.80 3.05 14.65; Zr -5.54 3.08 14.67; Zr -3.39 0.03 14.72; O -5.20 0.97 14.76; Hf -7.18 0.07 14.86; O -5.13 5.09 15.30; O -7.33 2.03 15.49; N -9.62 4.64 16.04; N -2.89 1.76 16.18; Ru -3.43 3.33 17.36; Ru -5.47 5.05 17.45; Ru -8.11 4.27 17.47; Ru -1.34 1.51 17.48; Ru -6.16 2.38 17.49; Ru -4.02 0.68 17.51; Ru -10.10 5.96 17.57"}}, "run_times": ["r²SCAN+rVV10 relaxation of the film's bulk crystal in VASP (12 atoms): 830 s on 32 vCPUs (AMD EPYC).", "r²SCAN+rVV10, PBEsol, LDA, RPBE, TASK band edges of the film's bulk crystal in VASP (12 atoms): 117 s on 32 vCPUs (AMD EPYC).", "HSE06 band edges of the film's bulk crystal in VASP (12 atoms): 3,415 s on 32 vCPUs (AMD EPYC).", "r²SCAN+rVV10 Berry phases and PBEsol optical permittivity of the film's bulk crystal in VASP (12 atoms): 938 s on 32 vCPUs (AMD EPYC).", "r²SCAN+rVV10 relaxation of an electrode's bulk crystal in VASP (2 atoms): 217 s on 16 vCPUs (AMD EPYC).", "r²SCAN+rVV10 relaxation and single points of a molecule in VASP, 2 runs (2 atoms): 178 to 313 s each on 16 vCPUs (AMD EPYC).", "search for an interface's structure with the learned potential PET-MAD, 4 runs (78 atoms): 348 to 449 s each on 32 vCPUs (AMD EPYC).", "first relaxation of a capacitor with the learned potential PET-MAD, 15 runs (90 to 114 atoms): 15 to 27 s each on 8 vCPUs (AMD EPYC, Intel Xeon).", "r²SCAN+rVV10 relaxation of a capacitor in VASP, with steps from PET-MAD, 15 runs (90 to 114 atoms): 1,007 to 3,419 s each on 32 vCPUs (AMD EPYC, Intel Xeon).", "r²SCAN+rVV10 single point of a capacitor in VASP, with Bader charges by critic2, 3 runs (114 atoms): 613 to 1,318 s each on 32 vCPUs (AMD EPYC, Intel Xeon).", "PBEsol, LDA, RPBE single points of a capacitor in VASP, 3 runs (114 atoms): 815 to 1,347 s each on 32 vCPUs (AMD EPYC, Intel Xeon).", "PBEsol single point of a capacitor in VASP, 3 runs (114 atoms): 1,062 to 1,480 s each on 32 vCPUs (AMD EPYC, Intel Xeon).", "r²SCAN+rVV10 single point of a capacitor with spin in VASP, 3 runs (114 atoms): 1,820 to 2,796 s each on 32 vCPUs (AMD EPYC, Intel Xeon).", "TASK single point of a capacitor in VASP, 3 runs (114 atoms): 727 to 1,217 s each on 32 vCPUs (AMD EPYC, Intel Xeon).", "r²SCAN+rVV10 band edges and Berry phase of a crystal that repeats the film's middle in VASP, 3 runs (12 atoms): 73 to 96 s each on 32 vCPUs (AMD EPYC)."]}